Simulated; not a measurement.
{"formula": "CsOsTaO6", "space_group": "Imma", "property": "magnetic ordering temperature, exchange couplings and magnons", "method": {"name": "r²SCAN linear response, with a classical Monte Carlo", "program": "The DFT code and UppASD 6.0.2"}, "notes": ["These values belong to the calculated collinear order, which may well not be the real one, and another order would have others.", "The spins are turned slightly, with all the electrons free to relax, and the energy is mapped on E = −Σ J e·e over pairs of unit vectors, so a positive J favours parallel spins.", "The Curie–Weiss temperature is much rougher than an ordering temperature, and can have the wrong sign where couplings compete.", "A coupling's neighbours are the number of such pairs that an atom of its first site has, on average.", "An element's sites are numbered as they come in the structure.", "The values leave out spin–orbit coupling.", "The remaining notes are on the crystal's structure and ground state.", "Without a U, r²SCAN can turn an insulating oxide or halide with moments into a metal.", "The magnetic orders were compared without spin–orbit coupling, which is strong on Os, and can change which is lowest.", "r²SCAN can give a metal moments that are too large, or that the real one lacks, and can choose the wrong order."], "caution": "Some of these results are doubtful; see the notes after them.", "values": {"curie_temperature_K": 65, "mean_field_temperature_K": 205, "curie_weiss_temperature_K": 205, "model_keeps_the_order": true, "magnon_bandwidth_meV": 117, "mean_spins_with_what_they_induce_μB": {"Os": 2.0}, "chief_couplings": [{"pair": "Os–Os", "distance_Å": 3.61, "neighbours": 2, "J_meV": 26.8}, {"pair": "Os–Os", "distance_Å": 6.36, "neighbours": 4, "J_meV": 1.4}, {"pair": "Os–Os", "distance_Å": 7.23, "neighbours": 2, "J_meV": -2.1}]}, "structure": {"cell": {"a": 7.23, "b": 7.381, "c": 10.348}, "sites": [["Cs", "4e", 0, 0.25, 0.6247], ["Os", "4c", 0.25, 0.25, 0.25], ["Ta", "4a", 0, 0, 0], ["O", "4e", 0, 0.25, 0.3118], ["O", "4e", 0, 0.25, 0.9357], ["O", "16j", 0.1923, 0.0686, 0.1268]], "relaxed_in": "r²SCAN", "starting_structure": "a calculated one from the Alexandria database"}, "ground_state": {"method": "r²SCAN", "program": "dft", "energy_above_hull_meV_per_atom": 7, "magnetic_order": "ferromagnetic", "kind_of_order_is_decided_in_this_method": false}, "notes_on_the_results": {"notes": ["An oxide or a halide without a gap is often a false metal, whose couplings can be far from the real crystal's.", "In this calculation it is a metal. The moments on O1 (0.14 μB) and O3 (0.13 μB) count as induced, and not as spins. Induced moments are by Hirshfeld's partitioning.", "All of one atom's couplings add up to: Os +53.0 meV. The model fades them out between 12 and 24 Å, and each sum is of the faded ones, though the chief couplings are given whole.", "In the model this order is stable against every small turn, so no spiral, canting or other order lies lower.", "The magnons are from linear spin-wave theory without anisotropy, and the stiffness D of ħω = Dq² is 50 meV Å², the geometric mean of three principal values that run from 17 to 100. That is an exchange stiffness A of 0.29 pJ/m. But the long waves depend too much on distant couplings for that to be given as a value. The higher magnons would be broadened by the electrons' spin flips.", "The response is on a k-mesh of 343 points, with a smearing of 0.1 eV.", "A metal's distant couplings converge slowly. In our test on 142 metals of up to 16 atoms, by the force theorem, a k-mesh 1.5 times as fine, with the couplings faded out by 36 Å, changed the mean-field temperature by a median 1%. It changed those stiffnesses and magnon speeds that we would give as values by a median 3%, and one in ten by over 14%, and it reversed the order's stability against small turns in 9 of the metals.", "The remaining notes are on the crystal's structure and ground state.", "The magnetic order is undecided, since the lowest states are too close to rank with confidence."]}, "run_times": {"this_property": ["r²SCAN single point (18 atoms, 72 k-points, spin-polarised, light settings): 26 s on 4 vCPUs (Intel Xeon).", "r²SCAN single point with exchange couplings (18 atoms, 7×7×7 k-mesh, spin-polarised): 7.7 min on 8 vCPUs (Intel Xeon).", "UppASD, classical Heisenberg Monte Carlo temperature scan with the model's ground state and spin waves (2 spins and 402 couplings per cell, supercells of some thousands of spins): 2.9 min on 2 vCPUs (AMD EPYC).", "Together these used 69 vCPU-minutes."]}}